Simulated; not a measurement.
{"formula": "Sc3RuCu2", "space_group": "Cmmm", "property": "electric field gradients and quadrupole couplings", "method": {"name": "r²SCAN", "program": "dft", "known_error": "In our tests on 74 crystals, 83 quadrupole couplings of various elements lay typically 10% from the measured ones, and within 25% four times in five, though small ones can be far off."}, "notes": ["The gradients are for atoms at rest. Vzz is the tensor's principal value of largest size. A coupling is the size of eQVzz/h, for the isotope's tabulated quadrupole moment Q (Stone, IAEA, INDC(NDS)-0833, 2021). A site's number counts its element's sites in the structure's order."], "caution": "Some of these results are doubtful; see the notes after them.", "structure": {"cell": {"a": 4.559, "b": 13.65, "c": 6.463}, "sites": [["Sc", "4k", 0, 0, 0.245], ["Sc", "8n", 0, 0.3311, 0.243], ["Ru", "4i", 0, 0.1651, 0], ["Cu", "2b", 0.5, 0, 0], ["Cu", "2c", 0.5, 0, 0.5], ["Cu", "4j", 0, 0.166, 0.5]], "relaxed_in": "r²SCAN", "starting_structure": "a calculated one from the Alexandria database"}, "values": {"sites": {"Sc1": {"Vzz_1e21_V_per_m2": 1.02, "asymmetry": 0.66, "isotope": "45Sc", "quadrupole_coupling_size_MHz": 5.43, "highest_NQR_line_MHz": 1.11}, "Sc2": {"Vzz_1e21_V_per_m2": 0.65, "asymmetry": 0.34, "isotope": "45Sc", "quadrupole_coupling_size_MHz": 3.46, "highest_NQR_line_MHz": 0.733}, "Ru": {"Vzz_1e21_V_per_m2": 1.75, "asymmetry": 0.26, "isotope": "101Ru", "quadrupole_coupling_size_MHz": 19.5, "highest_NQR_line_MHz": 5.77}, "Cu1": {"Vzz_1e21_V_per_m2": 1.94, "asymmetry": 0.11, "Vzz_axis": "along c", "isotope": "63Cu", "quadrupole_coupling_size_MHz": 10.3, "highest_NQR_line_MHz": 5.16}, "Cu2": {"Vzz_1e21_V_per_m2": -0.55, "asymmetry": 0.82, "Vzz_axis": "along b", "isotope": "63Cu", "quadrupole_coupling_size_MHz": 2.91, "highest_NQR_line_MHz": 1.61}, "Cu3": {"Vzz_1e21_V_per_m2": -0.99, "asymmetry": 0.72, "Vzz_axis": "along c", "isotope": "63Cu", "quadrupole_coupling_size_MHz": 5.27, "highest_NQR_line_MHz": 2.86}}}, "ground_state": {"method": "r²SCAN", "program": "dft", "energy_above_hull_meV_per_atom": 12, "magnetic_order": "none"}, "notes_on_the_results": {"notes": ["At Cu2, a coarser mesh of k-points changes the gradient by 14%.", "At Cu3, a coarser mesh of k-points changes the gradient by 12%.", "By Löwdin's projections, Cu1's d orbitals hold 9.68 electrons, and dxy + dx²−y² − (dxz + dyz)/2 − dz² is 0.00, with z along the axis of Vzz; Cu2's d orbitals hold 9.69 electrons, and dxy + dx²−y² − (dxz + dyz)/2 − dz² is 0.00, with z along the axis of Vzz; Cu3's d orbitals hold 9.70 electrons, and dxy + dx²−y² − (dxz + dyz)/2 − dz² is 0.00, with z along the axis of Vzz. These counts move charge from anions to cations, so they compare only between sites with like neighbours, and to about 0.03 electron. A positive imbalance makes Vzz more positive, but uneven p orbitals, which aren't counted, often outweigh it.", "At Sc1, Sc2 and Ru, a coarser mesh of k-points may change the gradient by up to a quarter, or by 0.04 × 10²¹ V/m² where it is small.", "Where the asymmetry is near 1, Vzz's sign and axis say little.", "The remaining notes are on the crystal's structure and ground state.", "The crystal lies 12 meV per atom above another structure of this formula, one from OQMD in space group P4/mmm."]}, "run_times": {"this_property": ["r²SCAN single point with electric field gradients (12 atoms, 960 k-points): 31 s on 16 vCPUs (Intel Xeon).", "r²SCAN single point with electric field gradients (12 atoms, 432 k-points): 1.7 min on 4 vCPUs (Intel Xeon).", "r²SCAN single point (12 atoms, 432 k-points): 65 s on 4 vCPUs (Intel Xeon).", "Together these used 19 vCPU-minutes."]}}